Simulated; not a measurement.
{"formula": "LiSr3NbO6", "space_group": "R-3c", "property": "spin–orbit splittings at the band edges", "method": {"name": "r²SCAN with spin–orbit coupling", "program": "dft", "known_error": "In our tests on 11 semiconductors with no atom heavier than tellurium, r²SCAN's split-off energies were typically 5% under the measured ones (in Carrier and Wei, arXiv:cond-mat/0403409), while its gaps are usually too narrow, and its spin splittings have had only one test against measurement (Sakano et al., arXiv:1205.3005)."}, "notes": ["The bands, and so the gap, were made self-consistent with spin–orbit coupling, with no atom moved.", "The crystal has an inversion, which with time reversal keeps every level twofold, so no band's spins are split.", "Coordinates of k are in the reciprocal axes of the conventional cell.", "The remaining notes are on the crystal's structure and ground state.", "In a wide-gap oxide of Ti, V, Nb, Ta, Mo or W, the gap in r²SCAN is typically 0 to 15% below the measured edge of absorption, by our tests."], "values": {"r²SCAN_gap_without_the_coupling_eV": 3.85, "r²SCAN_gap_with_the_coupling_eV": 3.84, "valence_top_at": "zone-boundary point k = (0.5, 0.5, 0)", "conduction_bottom_at": "Γ", "valence_spin_splitting_meV": 0, "valence_spin_splitting_coefficient_α_eV_Å": 0, "conduction_spin_splitting_meV": 0, "conduction_spin_splitting_coefficient_α_eV_Å": 0}, "structure": {"cell": {"a": 9.802, "c": 11.17}, "sites": [["Li", "6a", 0, 0, 0.25], ["Sr", "18e", 0.3534, 0, 0.25], ["Nb", "6b", 0, 0, 0], ["O", "36f", 0.0243, 0.1763, 0.3955]], "relaxed_in": "r²SCAN", "starting_structure": "a calculated one from the Materials Project"}, "ground_state": {"method": "r²SCAN", "program": "dft", "energy_above_hull_meV_per_atom": 0, "magnetic_order": "none"}, "notes_on_the_results": {"notes": ["Without the coupling, neither edge is a threefold level that lies clear of the other bands, so no split-off energy is given."]}, "run_times": {"this_property": ["r²SCAN+SOC single point with band energies (22 atoms, 32 k-points, with a search for the band edges over many further k-points): 14 s on 16 vCPUs (AMD EPYC)."]}}